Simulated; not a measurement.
{"formula": "Ti2TaZn3", "space_group": "P4/mmm", "property": "electric field gradients and quadrupole couplings", "method": {"name": "r²SCAN", "program": "dft", "known_error": "In our tests on 74 crystals, none a known magnet or with a U, 83 quadrupole couplings lay typically 10% from the measured ones, but small ones can be far off, and in four salts with nearly degenerate d orbitals Fe's Mössbauer splittings were mostly 1.6 to 3 times too large."}, "notes": ["The gradients are for atoms at rest. Vzz is the tensor's principal value of largest size. A coupling is the size of eQVzz/h, for the isotope's tabulated quadrupole moment Q (Stone, IAEA, INDC(NDS)-0833, 2021). A site's number counts its element's sites in the structure's order.", "Spin–orbit coupling is left out, which can move the gradients at and beside Ta. In our tests it moved some heavy elements' by next to nothing, and Bi's in Bi₂Se₃ by over half.", "The gradients are those of the magnetic state, whose order, uneven filling of the orbitals or slight distortion can give a site a gradient or an asymmetry that the structure's symmetry forbids. Where it makes a site's atoms differ, the largest is given. An NQR line leaves out the hyperfine field of that order, which would split it.", "The remaining notes are on the crystal's structure and ground state.", "r²SCAN can give a metal moments that are too large, or that the real one lacks, and can choose the wrong order."], "caution": "Some of these results are doubtful; see the notes after them.", "values": {"sites": {"Ti": {"Vzz_1e21_V_per_m2": 1.79, "asymmetry": 0.0, "isotope": "49Ti", "quadrupole_coupling_size_MHz": 10.7, "highest_NQR_line_MHz": 2.3}, "Ta": {"Vzz_1e21_V_per_m2": 20.6, "asymmetry": 0.0, "isotope": "181Ta", "quadrupole_coupling_size_MHz": 1578, "highest_NQR_line_MHz": 338}, "Zn1": {"Vzz_1e21_V_per_m2": -4.29, "asymmetry": 0.0, "Vzz_axis": "along c", "isotope": "67Zn", "quadrupole_coupling_size_MHz": 12.6, "highest_NQR_line_MHz": 3.79}, "Zn2": {"Vzz_1e21_V_per_m2": -4.58, "asymmetry": 0.0, "Vzz_axis": "along c", "isotope": "67Zn", "quadrupole_coupling_size_MHz": 13.5, "highest_NQR_line_MHz": 4.06}}}, "structure": {"cell": {"a": 2.824, "c": 11.648}, "sites": [["Ti", "2g", 0, 0, 0.3341], ["Ta", "1a", 0, 0, 0], ["Zn", "1d", 0.5, 0.5, 0.5], ["Zn", "2h", 0.5, 0.5, 0.1694]], "relaxed_in": "r²SCAN", "starting_structure": "a calculated one from the Alexandria database"}, "ground_state": {"method": "r²SCAN", "program": "dft", "energy_above_hull_meV_per_atom": 46, "magnetic_order": "antiferromagnetic", "kind_of_order_is_decided_in_this_method": false}, "notes_on_the_results": {"notes": ["At Ti and Ta, a coarser mesh of k-points may change the gradient by up to a quarter, or by 0.04 × 10²¹ V/m² where it is small.", "The remaining notes are on the crystal's structure and ground state.", "The magnetic order is undecided, since the lowest states are too close to rank with confidence."]}, "run_times": {"this_property": ["r²SCAN single point with electric field gradients, 2 runs (12 atoms, spin-polarised): 27 s (676 k-points) and 39 s (968 k-points) on 16 vCPUs (AMD EPYC)."]}}